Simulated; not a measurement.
{"formula": "TmBi2O4I", "space_group": "P4/mmm", "property": "elastic stiffness", "method": {"name": "r²SCAN, from the stresses under strains of about 1% with the atoms relaxed, at 0 K", "program": "our DFT code", "known_error": "In our tests of r²SCAN on semiconductors and insulators without moments, the bulk modulus was typically 6% from the measured one (167 crystals), and the shear modulus 4%, mostly too high (57)."}, "notes": ["The constants are the independent ones, in Voigt's notation, with x along a and y in the plane of a and b.", "The first three moduli are a polycrystal's, as Hill's means of Reuss's and Voigt's bounds, and they give the sound speeds and the Debye temperature. The hydrostatic bulk modulus is a single crystal's, in the limit of zero pressure. The minimum conductivity is Cahill's estimate of what vibrations alone would carry in the same solid fully disordered, at high temperature, and isn't the crystal's.", "An elastically stable crystal can still have unstable vibrations.", "With 4f held in the core, any softening from those electrons' order or their response to a strain is left out. In our tests on 19 such crystals of trivalent lanthanides, eight of them elements, the bulk modulus was typically 4% from the measured one.", "The values leave out spin–orbit coupling.", "The remaining notes are on the crystal's structure and ground state.", "Tm is calculated as trivalent, with its 4f electrons held in the core, so their moment and levels are left out. Its PAW file is pslibrary's, regenerated with an added f projector that was set by agreement with VASP.", "Tm's empty 4f level may really lie below the conduction band, and narrow the gap.", "The gap in r²SCAN is typically 20 to 30% too narrow, by our tests.", "With spin–orbit coupling a gap in r²SCAN is usually too narrow, so it needn't be nearer the real one than the gap without.", "The ground state's values with spin–orbit coupling are our DFT code's without it, plus the changes that VASP finds in r²SCAN, since our DFT code can't add it with our PAW files that hold 4f electrons in the core."], "caution": "The crystal's structure or ground state is in some doubt; see the notes after the results.", "structure": {"cell": {"a": 3.879, "c": 9.663}, "sites": [["Tm", "1a", 0, 0, 0], ["Bi", "2h", 0.5, 0.5, 0.2527], ["O", "4i", 0, 0.5, 0.1383], ["I", "1b", 0, 0, 0.5]], "relaxed_in": "r²SCAN", "starting_structure": "a measured one from the Crystallography Open Database"}, "values": {"bulk_modulus_GPa": 75.5, "shear_modulus_GPa": 43.4, "young_modulus_GPa": 109, "poisson_ratio": 0.26, "elastically_stable": true, "elastic_constants_GPa": {"C11": 173, "C12": 86.4, "C13": 34.1, "C33": 87.6, "C44": 29.2, "C66": 86.7}, "density_g_per_cm3": 8.88, "hydrostatic_bulk_modulus_GPa": 68.4, "bulk_modulus_bounds_GPa": [68.4, 82.5], "shear_modulus_bounds_GPa": [39.2, 47.6], "universal_anisotropy_index": 1.3, "bulk_over_shear_modulus": 1.74, "young_moduli_along_x_y_z_GPa": [126, 126, 78.6], "linear_compressibilities_along_x_y_z_per_TPa": [2.62, 2.62, 9.37], "longitudinal_sound_speed_km_per_s": 3.87, "transverse_sound_speed_km_per_s": 2.21, "mean_sound_speed_km_per_s": 2.46, "debye_temperature_K": 278, "minimum_lattice_thermal_conductivity_W_per_m_K": 0.67}, "ground_state": {"method": "r²SCAN", "program": "our DFT code", "energy_above_hull_meV_per_atom": 0, "magnetic_order_without_4f_moments": "none"}, "notes_on_the_results": {"notes": ["The remaining notes are on the crystal's structure and ground state.", "The ground state's band edges weren't searched for again with spin–orbit coupling, so its gap with that may be too wide."]}, "run_times": {"this_property": ["Our DFT code, r²SCAN relaxation in a fixed cell for the elastic constants, 2 runs (8 atoms, 128 k-points, 5 steps): 10 to 13 s each on 16 vCPUs (AMD EPYC).", "Our DFT code, r²SCAN relaxation in a fixed cell for the elastic constants, 3 runs (8 atoms, 128 k-points): from 7 s (1 step) to 20 s (4 steps) on 4 vCPUs (AMD EPYC), summing to 46 s.", "Together these used 9.2 vCPU-minutes."]}}